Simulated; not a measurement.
{"formula": "C8H14N2O2", "space_group": "P-1", "property": "band gap", "method": {"name": "HSE06, without phonons or spin–orbit coupling, but for the values that name the coupling", "program": "dft", "known_error": "In our tests on crystals of molecules or rare-gas atoms, HSE06's gap was 2 to 4.6 eV narrower than our G₀W₀'s and 3.8 narrower than one measured band gap, though 0.3 above one edge of absorption."}, "notes": ["HSE06's band edges were sought on its k-mesh, at points where the ground state's bands lie at or near their edges, and where its own levels pointed to a narrower gap. So a place that symmetry doesn't fix is usually taken from those bands, and is only rough.", "Coordinates of k are in the reciprocal axes of the conventional cell."], "values": {"band_gap_eV": 4.27, "gap_type": "indirect", "valence_top_at": "zone-boundary point k = (0.5, 0, 0)", "conduction_bottom_at": "near k = (0.33, 0.17, −0.28)", "least_direct_gap_eV": 4.3, "least_direct_gap_at": "zone-boundary point k = (0.5, 0, 0)", "band_gap_with_spin_orbit_eV": 4.27}, "structure": {"cell": {"a": 6.769, "b": 7.129, "c": 8.675, "alpha": 83.71, "beta": 84.57, "gamma": 83.69}, "sites": [["C", "2i", -0.0053, 0.007, 0.2294], ["C", "2i", 0.0785, 0.7076, 0.6217], ["C", "2i", 0.0798, 0.1355, 0.3305], ["C", "2i", 0.2084, 0.3001, 0.9677], ["C", "2i", 0.2727, 0.2135, 0.2534], ["C", "2i", 0.3061, 0.5215, 0.1384], ["C", "2i", 0.363, 0.5083, 0.2975], ["C", "2i", 0.4421, 0.0594, 0.2248], ["H", "2i", 0.0323, 0.6324, 0.5303], ["H", "2i", 0.0733, 0.91, 0.869], ["H", "2i", 0.0491, 0.3171, 0.9519], ["H", "2i", 0.1223, 0.0663, 0.7012], ["H", "2i", 0.1124, 0.6056, 0.7214], ["H", "2i", 0.1061, 0.8996, 0.1846], ["H", "2i", 0.129, 0.0505, 0.4352], ["H", "2i", 0.2169, 0.7681, 0.5775], ["H", "2i", 0.2858, 0.392, 0.8787], ["H", "2i", 0.266, 0.1533, 0.9558], ["H", "2i", 0.3999, 0.9601, 0.1496], ["H", "2i", 0.419, 0.6145, 0.3571], ["H", "2i", 0.4275, 0.8753, 0.8306], ["H", "2i", 0.4772, 0.9817, 0.336], ["O", "2i", 0.3099, 0.6594, 0.0397], ["O", "2i", 0.374, 0.2687, 0.5008], ["N", "2i", 0.2461, 0.3502, 0.1185], ["N", "2i", 0.3433, 0.3373, 0.3642]], "relaxed_in": "r²SCAN+rVV10", "starting_structure": "a measured one from the Crystallography Open Database"}, "ground_state": {"method": "r²SCAN+rVV10", "program": "dft", "energy_above_hull_meV_per_atom": 198, "band_gap_eV": 3.28, "magnetic_order": "none"}, "notes_on_the_results": {"notes": ["Spin–orbit coupling doesn't change the gap in r²SCAN on this structure, and so is taken not to change HSE06's.", "The remaining notes are on the crystal's structure and ground state.", "Its volume ends 7% smaller than in the measured structure from which it began. The calculation leaves out thermal and zero-point expansion.", "Another structure of this formula, in space group Pbca, made of separate C₄H₇ON molecules, lies 66 meV per atom below the crystal."]}, "run_times": {"this_property": ["HSE06 single point with band energies (52 atoms, 18 k-points, bands at 9 k-points): 58 s on 16 vCPUs (Intel Xeon).", "r²SCAN single point, 2 runs (52 atoms): 8 s (24 k-points) and 30 s (108 k-points) on 16 vCPUs (Intel Xeon).", "r²SCAN single point with band energies, 2 runs (52 atoms, 24 k-points): 19 s (bands at 75 k-points) and 31 s (bands at 115 k-points) on 16 vCPUs (Intel Xeon).", "r²SCAN+SOC single point with band energies (52 atoms, 24 k-points, with a search for the band edges over many further k-points): 11 s on 16 vCPUs (AMD EPYC).", "Together these used 42 vCPU-minutes.", "Of these, the runs added for a study of the band edges with spin–orbit coupling (methods run: r²SCAN, r²SCAN+SOC) used 26 vCPU-minutes.", "A calculation may also rest on runs that weren't added for it."]}}